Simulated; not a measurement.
{"formula": "CoRhAl2", "space_group": "P4/mmm", "property": "magnetic ordering temperature, exchange couplings and magnons", "method": {"name": "r²SCAN linear response, with a classical Monte Carlo", "program": "The DFT code and UppASD 6.0.2"}, "notes": ["The spins are turned slightly, with all the electrons free to relax, and the energy is mapped on E = −Σ J e·e over pairs of unit vectors, so a positive J favours parallel spins.", "The Curie–Weiss temperature is much rougher than an ordering temperature, and can have the wrong sign where couplings compete.", "A coupling's neighbours are the number of such pairs that an atom of its first site has, on average.", "The remaining notes are on the crystal's structure and ground state.", "r²SCAN puts the magnetic metals Cr, Fe and Co too low in energy beside many of their compounds, so one that has been made can seem unstable, most of all where that element is among its competing phases.", "r²SCAN can give a metal moments that are too large, or that the real one lacks, and can choose the wrong order."], "caution": "Some of these results are doubtful; see the notes after them.", "values": {"neel_temperature_K": 394, "mean_field_temperature_K": 486, "curie_weiss_temperature_K": 147, "model_keeps_the_order": true, "magnon_bandwidth_meV": 592, "fastest_magnon_speed_km_per_s": 130, "slowest_magnon_speed_km_per_s": 51, "mean_spins_with_what_they_induce_μB": {"Co": 0.64}, "chief_couplings": [{"pair": "Co–Co", "distance_Å": 2.9, "neighbours": 2, "spins": "opposed", "J_meV": -5.5}, {"pair": "Co–Co", "distance_Å": 4.15, "neighbours": 4, "spins": "opposed", "J_meV": -10.5}, {"pair": "Co–Co", "distance_Å": 5.06, "neighbours": 8, "spins": "parallel", "J_meV": -0.6}, {"pair": "Co–Co", "distance_Å": 5.8, "neighbours": 2, "spins": "parallel", "J_meV": 5.2}, {"pair": "Co–Co", "distance_Å": 5.87, "neighbours": 4, "spins": "parallel", "J_meV": 15.1}, {"pair": "Co–Co", "distance_Å": 6.55, "neighbours": 8, "spins": "opposed", "J_meV": -1.5}, {"pair": "Co–Co", "distance_Å": 8.7, "neighbours": 2, "spins": "opposed", "J_meV": 2.1}]}, "structure": {"cell": {"a": 4.151, "c": 2.9}, "sites": [["Co", "1a", 0, 0, 0], ["Rh", "1c", 0.5, 0.5, 0], ["Al", "2e", 0, 0.5, 0.5]], "relaxed_in": "r²SCAN", "starting_structure": "a calculated one from the Alexandria database"}, "ground_state": {"method": "r²SCAN", "program": "dft", "energy_above_hull_meV_per_atom": 22, "magnetic_order": "antiferromagnetic"}, "notes_on_the_results": {"notes": ["In this calculation it is a metal.", "All of one atom's couplings add up to: Co +126 meV. In such a sum each counts as positive where it favours this order. The model fades them out between 12 and 24 Å, and each sum is of the faded ones, though the chief couplings are given whole. In the model, parallel spins lie 44 meV per spin above this order, with the structure held.", "In the model this order is stable against every small turn, so no spiral, canting or other order lies lower.", "Moments this small change their size as they turn, which the model leaves out, so the temperatures may be wrong by a factor of two or more.", "The magnons are from linear spin-wave theory without anisotropy. The higher magnons would be broadened by the electrons' spin flips. The model holds these small moments at a fixed size, so its magnons may be far off.", "The response is on a k-mesh of 864 points, with a smearing of 0.1 eV.", "A metal's distant couplings converge slowly. In our test on 142 metals of up to 16 atoms, by the force theorem, a k-mesh 1.5 times as fine, with the couplings faded out by 36 Å, changed the mean-field temperature by a median 1%. It changed those stiffnesses and magnon speeds that we would give as values by a median 3%, and one in ten by over 14%, and it reversed the order's stability against small turns in 9 of the metals.", "The remaining notes are on the crystal's structure and ground state.", "Another structure of this formula, one from Alexandria in space group P4/mmm too but with its atoms arranged differently, lies 14 meV per atom below the crystal."]}, "run_times": {"this_property": ["r²SCAN single point (8 atoms, 192 k-points, spin-polarised, light settings): 10 s on 4 vCPUs (Intel Xeon).", "r²SCAN single point with exchange couplings (8 atoms, 864 k-points, spin-polarised): 12 min on 4 vCPUs (Intel Xeon).", "UppASD, classical Heisenberg Monte Carlo temperature scan with the model's ground state and spin waves (2 spins and 1,156 couplings per cell, supercells of some thousands of spins): 4.2 min on 4 vCPUs (Intel Xeon).", "Together these used 65 vCPU-minutes."]}}